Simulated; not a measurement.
{"formula": "AgZnF3", "space_group": "Pm-3m", "property": "band gap", "method": {"name": "HSE06, without phonons or spin–orbit coupling, but for the values that name the coupling", "program": "dft", "known_error": "In our tests on 80 compounds of Cu or Ag, HSE06 missed the measured gap by 0.35 eV on average, and was usually too narrow."}, "notes": ["The remaining notes are on the crystal's structure and ground state.", "A real form can lie above another if it is made at high pressure or temperature. DFT can also misrank two forms, as r²SCAN puts rutile above anatase, and hcp Co above bcc."], "structure": {"cell": {"a": 3.984}, "sites": [["Ag", "1a", 0, 0, 0], ["Zn", "1b", 0.5, 0.5, 0.5], ["F", "3c", 0, 0.5, 0.5]], "relaxed_in": "r²SCAN", "starting_structure": "a calculated one from the Materials Project"}, "values": {"band_gap_eV": 3.82, "gap_type": "indirect", "valence_top_at": "R", "conduction_bottom_at": "Γ", "least_direct_gap_eV": 4.57, "least_direct_gap_at": "Γ", "band_gap_with_spin_orbit_eV": 3.81}, "ground_state": {"method": "r²SCAN", "program": "dft", "energy_above_hull_meV_per_atom": 33, "band_gap_eV": 2.04, "magnetic_order": "none"}, "notes_on_the_results": {"notes": ["The gap with spin–orbit coupling is HSE06's, less the 0.01 eV that the coupling takes from the gap in r²SCAN on this structure.", "The remaining notes are on the crystal's structure and ground state.", "The crystal lies 33 meV per atom above another structure of this formula, one built by analogy in space group R-3c."]}, "run_times": {"this_property": ["HSE06 single point (5 atoms, 128 k-points): 6 s on 16 vCPUs (Intel Xeon).", "r²SCAN+SOC single point with band energies (5 atoms, 128 k-points, with a search for the band edges): 17 s on 4 vCPUs (AMD EPYC).", "Together these used 2.7 vCPU-minutes.", "Of these, the runs added for a study of the band edges with spin–orbit coupling used 68 vCPU-seconds."]}}